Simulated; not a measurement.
{"series": "insertion in a surface bond, as the crystal changes (reaction: SiH₂(g) + H* → SiH₃*; face: (0001); cover of the other sites: H)", "what_changes": "the crystal", "about": "These values are gathered from the members' own records, and the series may have further members that aren't given here. A pair of members is compared in the methods that have both. The methods disagree on it if two put it in opposite orders, each by more than any stated margin, and it's otherwise too close to tell if one is within that margin. Signs are counted likewise. A percentage is null where the mean size is within the margin. Agreement between methods doesn't show that they're right.", "quantities": [{"quantity": "the largest rise on the whole way from the reactants to the products, any desorption included, in eV", "methods_and_checks": [{"for": ["4H-SiC, at a surface Si atom"], "about": "Plane-wave PAW DFT on slabs in the DFT code, with no zero-point terms. A learned potential proposed the structures, r²SCAN+rVV10 converged them, and any other method is a single point on those. This sort of step hasn't been checked against measurements. Where 17 of our saddles' energies from the gas were set against experiments, mostly for small molecules on silicon and metals, r²SCAN+rVV10 was off by 0.38 eV on average (70% of their mean size), and too low in 16. On the same structures the error was 0.30 eV (55%) in rev-vdW-DF2, 0.28 eV (51%) in RPBE. RPBE has no dispersion term, so can put a state that dispersion binds, as it does a large adsorbed molecule, far too high. The methods' agreement is therefore also counted without it. A value “on a cluster” is a hybrid's on the slab, corrected to the named method on a cluster that is cut from it, and so isn't independent of that hybrid's."}, {"for": ["GaN, at a surface Ga atom, with one top atom in four uncovered", "InN, at a surface In atom, with one top atom in four uncovered"], "about": "Plane-wave PAW DFT on slabs in the DFT code, with no zero-point terms. A learned potential proposed the structures, r²SCAN+rVV10 converged them, and any other method is a single point on those. This sort of step hasn't been checked against measurements. Where 17 of our saddles' energies from the gas were set against experiments, mostly for small molecules on silicon and metals, r²SCAN+rVV10 was off by 0.38 eV on average (70% of their mean size), and too low in 16. On the same structures the error was 0.30 eV (55%) in rev-vdW-DF2, 0.28 eV (51%) in RPBE. RPBE has no dispersion term, so can put a state that dispersion binds, as it does a large adsorbed molecule, far too high. The methods' agreement is therefore also counted without it."}], "members": [{"member": "4H-SiC, at a surface Si atom", "note": "No saddle was found. Its own record lists a doubt.", "r²SCAN+rVV10": 0.0}, {"member": "GaN, at a surface Ga atom, with one top atom in four uncovered", "note": "Its own record lists a doubt.", "r²SCAN+rVV10": 0.43, "HSE06-D3(BJ)": 0.46, "rev-vdW-DF2": 0.48, "RPBE": 0.49, "ωB97M-V": 0.46}, {"member": "InN, at a surface In atom, with one top atom in four uncovered", "note": "A path with no barrier was found. The rise from the adsorbed complex is unknown."}]}, {"quantity": "the reaction energy, in eV", "methods_and_checks": [{"for": ["4H-SiC, at a surface Si atom"], "about": "Plane-wave PAW DFT on slabs in the DFT code, with no zero-point terms. A learned potential proposed the structures, r²SCAN+rVV10 converged them, and any other method is a single point on those. This sort of step hasn't been checked against measurements. Where 17 of our saddles' energies from the gas were set against experiments, mostly for small molecules on silicon and metals, r²SCAN+rVV10 was off by 0.38 eV on average (70% of their mean size), and too low in 16. On the same structures the error was 0.30 eV (55%) in rev-vdW-DF2, 0.28 eV (51%) in RPBE. RPBE has no dispersion term, so can put a state that dispersion binds, as it does a large adsorbed molecule, far too high. The methods' agreement is therefore also counted without it. A value “on a cluster” is a hybrid's on the slab, corrected to the named method on a cluster that is cut from it, and so isn't independent of that hybrid's."}, {"for": ["GaN, at a surface Ga atom, with one top atom in four uncovered", "InN, at a surface In atom, with one top atom in four uncovered"], "about": "Plane-wave PAW DFT on slabs in the DFT code, with no zero-point terms. A learned potential proposed the structures, r²SCAN+rVV10 converged them, and any other method is a single point on those. This sort of step hasn't been checked against measurements. Where 17 of our saddles' energies from the gas were set against experiments, mostly for small molecules on silicon and metals, r²SCAN+rVV10 was off by 0.38 eV on average (70% of their mean size), and too low in 16. On the same structures the error was 0.30 eV (55%) in rev-vdW-DF2, 0.28 eV (51%) in RPBE. RPBE has no dispersion term, so can put a state that dispersion binds, as it does a large adsorbed molecule, far too high. The methods' agreement is therefore also counted without it."}], "members": [{"member": "4H-SiC, at a surface Si atom", "note": "Its own record lists a doubt.", "r²SCAN+rVV10": -2.65, "HSE06-D3(BJ)": -2.76, "rev-vdW-DF2": -2.43, "RPBE": -2.01, "ωB97M-V": -2.4}, {"member": "GaN, at a surface Ga atom, with one top atom in four uncovered", "note": "Its own record lists a doubt.", "r²SCAN+rVV10": -2.98, "HSE06-D3(BJ)": -3.05, "rev-vdW-DF2": -2.72, "RPBE": -2.26, "ωB97M-V": -2.72}, {"member": "InN, at a surface In atom, with one top atom in four uncovered", "note": "Its own record lists a doubt.", "r²SCAN+rVV10": -3.18, "HSE06-D3(BJ)": -3.23, "rev-vdW-DF2": -2.92, "RPBE": -2.6}], "agreement": {"margin": 0.03, "all methods but RPBE": {"on_each_member's_sign": {"agree": 3, "disagree": 0}, "on_each_pair's_order": {"agree": 3, "disagree": 0}}, "all methods": {"on_each_member's_sign": {"agree": 3, "disagree": 0}, "on_each_pair's_order": {"agree": 3, "disagree": 0}}, "HSE06-D3(BJ) against r²SCAN+rVV10": {"on_each_member's_sign": {"agree": 3, "disagree": 0}, "on_each_pair's_order": {"agree": 3, "disagree": 0}, "mean_difference": -0.0767, "mean_absolute_difference_as_percent_of_the_mean_size": 2.6, "mean_absolute_difference_in_changes_between_members_as_percent_of_their_mean_size": 11.3}, "rev-vdW-DF2 against r²SCAN+rVV10": {"on_each_member's_sign": {"agree": 3, "disagree": 0}, "on_each_pair's_order": {"agree": 3, "disagree": 0}, "mean_difference": 0.247, "mean_absolute_difference_as_percent_of_the_mean_size": 8.4, "mean_absolute_difference_in_changes_between_members_as_percent_of_their_mean_size": 7.5}, "ωB97M-V against r²SCAN+rVV10": {"on_each_member's_sign": {"agree": 2, "disagree": 0}, "on_each_pair's_order": {"agree": 1, "disagree": 0}, "mean_difference": 0.255, "mean_absolute_difference_as_percent_of_the_mean_size": 9.1, "mean_absolute_difference_in_changes_between_members_as_percent_of_their_mean_size": 3.0}, "RPBE against r²SCAN+rVV10": {"on_each_member's_sign": {"agree": 3, "disagree": 0}, "on_each_pair's_order": {"agree": 3, "disagree": 0}, "mean_difference": 0.647, "mean_absolute_difference_as_percent_of_the_mean_size": 22.0, "mean_absolute_difference_in_changes_between_members_as_percent_of_their_mean_size": 26.4}}}]}